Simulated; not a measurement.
{"formula": "Li2PbSiS4", "space_group": "I-42m", "property": "spin–orbit splittings at the band edges", "method": {"name": "r²SCAN with spin–orbit coupling", "program": "dft", "known_error": "In our tests on 11 semiconductors with no atom heavier than tellurium, r²SCAN's split-off energies were typically 5% under the measured ones (in Carrier and Wei, arXiv:cond-mat/0403409), while its gaps are usually too narrow, and its spin splittings have had only one test against measurement (Sakano et al., arXiv:1205.3005)."}, "notes": ["The bands, and so the gap, were made self-consistent with spin–orbit coupling, with no atom moved.", "Coordinates of k are in the reciprocal axes of the conventional cell.", "The remaining notes are on the crystal's structure and ground state.", "The gap in r²SCAN is typically 20 to 30% too narrow, by our tests.", "With spin–orbit coupling a gap in r²SCAN is usually too narrow, so it needn't be nearer the real one than the gap without."], "structure": {"cell": {"a": 6.466, "c": 7.804}, "sites": [["Li", "4d", 0, 0.5, 0.25], ["Pb", "2a", 0, 0, 0], ["Si", "2b", 0, 0, 0.5], ["S", "8i", 0.1906, 0.1906, 0.3432]], "relaxed_in": "r²SCAN", "starting_structure": "a calculated one, made by putting other elements into a structure from the Materials Project or the Crystallography Open Database and relaxing it with the learned potential PET-OMat"}, "values": {"r²SCAN_gap_without_the_coupling_eV": 2.65, "r²SCAN_gap_with_the_coupling_eV": 1.74, "valence_top_at": "near k = (0.48, 0, 0.52)", "conduction_bottom_at": "near k = (0.74, 0, 0.01)", "valence_spin_splitting_meV": 1, "valence_spin_splitting_coefficient_α_eV_Å": "under 0.05", "conduction_spin_splitting_meV": 1500}, "measured": ["Measured: band gap 2.51 eV (tetragonal)."], "ground_state": {"method": "r²SCAN", "program": "dft", "energy_above_hull_meV_per_atom": 0, "magnetic_order": "none"}, "notes_on_the_results": {"notes": ["Without the coupling, neither edge is a threefold level that lies clear of the other bands, so no split-off energy is given.", "Spins at the valence edge: the band's two branches lie within 1 meV of each other. Near the zone-boundary point k = (0.5, 0, 0.5) they have no splitting that is linear in k, or one with a coefficient under 0.05 eV Å. The fit gives about 0.015, which is too small to be resolved here.", "Spins at the conduction edge: the next level's spin isn't opposed to the edge's. The edge and the nearest level with an opposed spin lie 1.46 eV apart. The edge is a valley away from the k-points at which time reversal makes them meet, so it has no linear coefficient."]}, "run_times": {"this_property": ["r²SCAN+SOC single point with band energies (8 atoms, 75 k-points, with a search for the band edges over many further k-points): 19 s on 16 vCPUs (Intel Xeon)."]}}